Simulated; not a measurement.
{"formula": "Ba3Nb2O2(PO4)4", "space_group": "P-1", "property": "point defect", "of": {"defect": "interstitial H"}, "method": {"name": "HSE06 supercell at one k-point, with the atoms held where r²SCAN left them after a search in PBEsol, and corrected for its size", "program": "VASP 6.6.1, with our DFT code for the band gap and the permittivities, and pydefect 0.10.1 for the correction", "known_error": "This sort of defect wasn't checked systematically, but donors' levels deeper than 0.1 eV were 0.3 eV from measured ones on average, and anion vacancies' 0.5 eV."}, "notes": ["Charges from +1 to −1 were calculated, in a supercell of 81 atoms whose images lie 11.1 Å apart. There, at one mean-value k-point, away from Γ, VASP relaxed eleven defect structures with PBEsol, and then, with r²SCAN, the best at each charge that the defect held. A relaxation stops, often at its first step in the second functional, once it is predicted to gain under 4 meV more in the first or 8 meV in the second, and that gain is counted. One that runs out of steps may have up to 50 meV left. The size correction (after Kumagai and Oba) uses a static permittivity of 8.2 to 12.4 by axis.", "Only its likeliest places were calculated, so a lower one may have been missed. Only the nearest neighbours are listed, so longer bonds may be left out.", "In such a compound of Nb, HSE06's gap may be too wide as well as too narrow, and the levels' depths err with it.", "The remaining notes are on the crystal's structure and ground state.", "In a wide-gap oxide of Ti, V, Nb, Ta, Mo or W, the gap in r²SCAN is typically 0 to 15% below the measured edge of absorption, by our tests."], "structure": {"cell": {"a": 4.943, "b": 8.986, "c": 9.564, "alpha": 87.42, "beta": 79.97, "gamma": 78.92}, "sites": [["Ba", "1a", 0, 0, 0], ["Ba", "2i", 0.5056, 0.7706, 0.4067], ["Nb", "2i", 0.2339, 0.6162, 0.7714], ["P", "2i", 0.2034, 0.6306, 0.1396], ["P", "2i", 0.3188, 0.1232, 0.2793], ["O", "2i", 0.034, 0.7525, 0.2406], ["O", "2i", 0.0462, 0.1871, 0.2169], ["O", "2i", 0.0652, 0.4902, 0.1396], ["O", "2i", 0.249, 0.0676, 0.4304], ["O", "2i", 0.232, 0.5691, 0.5956], ["O", "2i", 0.2558, 0.6919, 0.9878], ["O", "2i", 0.4677, 0.2608, 0.2865], ["O", "2i", 0.4881, 0.5718, 0.1913], ["O", "2i", 0.4935, 0.0011, 0.1797]], "relaxed_in": "r²SCAN", "starting_structure": "a measured one from the Crystallography Open Database"}, "values": {"host_band_gap_eV": 4.89, "stable_charges": [1, 0], "transition_levels": [{"charges": "+1/0", "above_valence_band_eV": 3.4, "below_conduction_band_eV": 1.5}]}, "ground_state": {"method": "r²SCAN", "program": "our DFT code", "energy_above_hull_meV_per_atom": 0, "magnetic_order": "none"}, "notes_on_the_results": {"notes": ["VASP then ran HSE06 on three of the defect's structures and on the perfect cell, with the atoms held. Those are the states that were stable in r²SCAN or might become so, and the hybrid hasn't tested any other charge. The valence-band top is the perfect cell's highest level, moved by r²SCAN's step from its k-point to the true top, and the gap of 4.9 eV is HSE06's by our DFT code.", "As the Fermi level rises through the gap, the defect's charge goes from +1 to 0. (+1/0) lies 3.40 eV above the valence-band top and 1.50 eV below the conduction-band bottom. No negative state was found to be stable in the gap (though the crossing (0/−1) lies only 0.03 eV inside the conduction band).", "Counting from the valence-band top, the study from r²SCAN's energies, in the same gap, has (+1/0) at 3.60 eV; (0/−1) at 4.58 eV.", "At a charge of +1, it has 1 O at 0.98 Å. At a charge of 0, with one unpaired electron and 94% of the atoms' spin on one Nb, it has 1 O at 0.97 Å."]}, "run_times": {"this_property": ["Our DFT code, r²SCAN single point (27 atoms, 24 k-points): 17 s on 4 vCPUs (AMD EPYC).", "Our DFT code, HSE06 single point with band energies (27 atoms, 16 k-points, bands at 1 k-point): 2.6 min on 16 vCPUs (AMD EPYC).", "Our DFT code, r²SCAN single point with band energies (27 atoms, 54 k-points, bands at 4 k-points): 11 s on 16 vCPUs (AMD EPYC).", "Our DFT code, r²SCAN DFPT Γ-point phonons, permittivity and Born charges with their ground state (27 atoms, 24 k-points, further k-points of its own for the field's response): 68 s on 16 vCPUs (AMD EPYC).", "pydefect, finite-size charge corrections, 13 runs: 2 to 4 s each on 4 vCPUs (AMD EPYC), summing to 36 s.", "Its runs, timed or not, include those on the perfect crystal, and the semilocal search for the defect's structures."]}}